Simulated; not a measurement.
{"property": "formation energy and charge levels of a defect in a 2D semiconductor or insulator", "host": "monolayer SnS₂ (1T)", "formula": "SnS2", "defect": "Re on a site of Sn", "symbol": "Re_Sn", "series": ["Atoms on a site of Sn, in monolayer SnS₂, with what is put in changing", "Monolayers with Re on the site of a cation, with the host changing"], "method": "Plane-wave PAW DFT in our DFT code, on a free-standing monolayer that repeats only in its plane, with no symmetry and no vibrations. r²SCAN+rVV10 made 61 rough relaxations in a cell of 36 sites at one k-point, from different sites, remade bonds, random moves and net spins, and from the lowest neutral shapes among 120 relaxations in the learned potential PET-MAD and in another. r²SCAN+rVV10 relaxed the lowest few at each charge in the main cell of 108 sites at Γ, and HSE06, which has no dispersion here, relaxed the lowest few of those, and each charge's shape at the next. r²SCAN+rVV10 also tried HSE06's lowest. rev-vdW-DF2 relaxed only r²SCAN+rVV10's lowest, or failing that HSE06's. Each of these three functionals has its own lattice, which is held. Forces were brought under 0.025 eV/Å. The charges from −2 to +2 were tried. The screened hybrid is a single point on HSE06's structure. It is r²SCAN with a share of exact exchange that follows the sheet's calculated screening, from 13% at short range to 100% at long range. Spin–orbit coupling is only in the values that name it, which are single points with any moment along the normal. Each listed charge's lowest state in the main cell was tested by our DFT code's search for lower electronic states. A charged cell is corrected to a lone defect by our own form of the dielectric-slab correction (after Komsa and others, Phys. Rev. X 4, 031044), with r²SCAN+rVV10's static polarisabilities and the far atoms' potentials. The large cell has 192 sites.", "lab_check_and_known_error": "This kind missed its lab check for levels, sites and ionisation energies, and passed it for the type of doping. The levels were measured by tunnelling in Mo and W dichalcogenides on substrates, while these sheets are free, and are themselves uncertain by 0.1 to 0.35 eV. With spin–orbit shifts added, HSE06's one-electron levels missed 21 measured depths by 0.30 eV on average (14% of the gap, against a mark of 10%), mostly by being shallower, and ordered 87% of clearly different pairs rightly. Its charge transition levels missed 12 by 0.29 eV (15%), the screened hybrid's by 0.27 (14%), and both ordered only 55% rightly. HSE06 had the measured type of doping in 24 of 26 cases, and the site, shape or spin in 10 of 14, some of them measured on thicker crystals, and two hosts' ionisation energies missed by 3% on average. Before doubtful measurements were set aside those were 25 of 29, 10 of 15 and, for three hosts, 6%. No formation energy was checked against a measurement. In r²SCAN+rVV10, and mostly in Mo and W dichalcogenides, a cell about twice as large moved formation energies and levels by 0.02 eV on average (under 1% of the mean energy or gap), though a shallow carrier's can move by 0.2. In that functional VASP repeated 49 formation energies to 0.02 eV on average (0.7% of their mean size), and 99 levels to under 0.01 eV (0.3% of the gap). In 59 cases from across this kind, a search with three times the starts found an HSE06 state that was over 0.1 eV lower (4% of a typical gap) at 10 of 195 charges, by up to 0.85 eV, though at none in a Mo or W dichalcogenide.", "definitions": "A defect counts as named while its guests stay near their sites and no other atom leaves its own by most of a bond. Other defects of the same atoms, such as swaps, weren't searched in full. Charge transition levels are thermodynamic, between the lowest shapes and spins found at each charge, and include the weakly screened energy of charging a sheet in vacuum. Of the band gaps, only the screened hybrid's and G₀W₀'s have that energy too, so a level just beyond another method's edge (a negative depth) can be inside a free sheet's gap. The screened hybrid's depths can be a few tenths of an eV too large, as its gap is mostly wider than G₀W₀'s and lacks spin–orbit coupling. A substrate or a dielectric would narrow the gap, and make donors and acceptors shallower. A carrier spreads over the cell if its mean weight on the outer half of the atoms is over 60% of that on all. A charge that is only such a carrier isn't counted, and a method that doesn't hold a charge has no value for its levels. A defect that is positive at mid-gap acts as a donor, and one that is negative as an acceptor, while a neutral one may still be a deep trap. There two charges are given where a level lies within 0.1 eV, and a neutral defect's spread carrier counts as given up. The screening length is 2π times the in-plane polarisability. One-electron levels are Kohn–Sham eigenvalues above that method's valence band, aligned by the far atoms with no charge correction. They're among the ten bands on either side of the last filled one, less those that spread over the cell. Without spin or spin–orbit coupling each holds two electrons. HSE06's solid reservoirs have r²SCAN+rVV10's cells, which are scaled to its own minimum unless they hold layers, chains or molecules. In a limit that is rich in one of the host's elements, the monolayer sets the other's, and no further compound is considered. A method in which the monolayer is unstable against its elements has no such limits. Heights count from the bent sheet, and nearest atoms are in Å from the defect's middle, with z along the normal. Moments are Hirshfeld's. A small v is a vacancy.", "notes": ["HSE06 suits metals poorly, so its formation energies that rest on metallic Re are less sure, though the levels don't rest on that. In HSE06, r²SCAN+rVV10 and rev-vdW-DF2 that metal has a cohesion of about 6.8, 8.0 and 8.1 eV an atom.", "In the screened hybrid the charge +2 isn't listed as stable, since it's the lowest only at Fermi levels where the perfect sheet itself traps carriers, or within 0.05 eV of those.", "In the screened hybrid the charge -2 is stable over less than 0.15 eV, which is within the method's error."], "host_values": {"lattice_constants_Å": {"HSE06": [3.66], "r²SCAN+rVV10": [3.655], "rev-vdW-DF2": [3.683]}, "bonds_in_HSE06_Å": {"Sn–S": [2.56]}, "band_gap_eV": {"HSE06": 2.52, "screened hybrid": 3.58, "r²SCAN+rVV10": 1.95, "rev-vdW-DF2": 1.48, "r²SCAN+rVV10 with spin–orbit coupling": 1.96, "G₀W₀ from r²SCAN, on HSE06's structure": 3.38}, "valence_band_from_the_vacuum_eV": {"HSE06": -7.44, "screened hybrid": -8.03, "r²SCAN+rVV10": -7.11, "rev-vdW-DF2": -6.95, "r²SCAN+rVV10 with spin–orbit coupling": -7.11}, "static_screening_length_in_r²SCAN+rVV10_Å": 46.2, "carriers_trapped_by_the_perfect_sheet": {"about": "In the same cells and methods, the sheet with no defect was searched for a pair of holes or of electrons that traps itself, from joined atoms and broken bonds, and in HSE06 for a single carrier, from a few distortions. A positive depth means that they are lower trapped than in the band, and a negative one that the state is metastable. No barrier to trapping was calculated, and none of this was checked against a measurement.", "states": [{"carriers": "two holes", "structure_in_HSE06": "Of the host's atoms, these have drawn together: S–S from 3.66 to 2.11 Å. Of the host's atoms, these have drawn apart: S–Sn from 2.56 to 3.73 Å and S–Sn from 2.56 to 3.74 Å. The sheet bends by 0.2 Å across the cell.", "transition": "(+2/0)", "above_the_valence_band_eV": {"HSE06": 0.08, "screened hybrid": 0.51, "r²SCAN+rVV10": -0.37}}]}, "formation_energy_eV_per_formula_unit": {"HSE06": -1.36, "r²SCAN+rVV10": -1.38, "rev-vdW-DF2": -1.11}}, "formation_energy_when_neutral_eV": {"from hcp Re and α-Sn": {"HSE06": 0.33, "r²SCAN+rVV10": 0.7, "rev-vdW-DF2": 0.75, "r²SCAN+rVV10 in the large cell": 0.72}, "on the two limits": "They are lower bounds, since a guest's own compounds with the host's elements may form first, which can raise them by several eV.", "Sn-rich, with Re from hcp Re": {"HSE06": 0.33, "r²SCAN+rVV10": 0.7, "rev-vdW-DF2": 0.75}, "S-rich, with Re from hcp Re": {"HSE06": -1.03, "r²SCAN+rVV10": -0.68, "rev-vdW-DF2": -0.36}}, "charge_with_the_Fermi_level_at_mid_gap": {"HSE06": "0", "screened hybrid": "0", "r²SCAN+rVV10": "0", "rev-vdW-DF2": "0"}, "charges_stable_within_the_gap": {"HSE06": [1, 0, -1], "screened hybrid": [1, 0, -1, -2]}, "charge_transition_levels": [{"transition": "(+2/+1)", "from_the_vacuum_eV": {"HSE06": -7.56, "screened hybrid": -7.69, "r²SCAN+rVV10": -7.53, "rev-vdW-DF2": -7.35, "r²SCAN+rVV10 with spin–orbit coupling": -7.53, "r²SCAN+rVV10 in the large cell": -7.55}, "above_the_valence_band_eV": {"HSE06": -0.12, "screened hybrid": 0.34, "r²SCAN+rVV10": -0.42, "rev-vdW-DF2": -0.4, "r²SCAN+rVV10 with spin–orbit coupling": -0.42, "r²SCAN+rVV10 in the large cell": -0.44}, "below_the_conduction_band_eV": {"HSE06": 2.64, "screened hybrid": 3.25, "r²SCAN+rVV10": 2.37, "rev-vdW-DF2": 1.88, "r²SCAN+rVV10 with spin–orbit coupling": 2.38, "r²SCAN+rVV10 in the large cell": 2.39}, "notes_on_the_results": {"caution": ["In HSE06 and the screened hybrid the perfect sheet's own level for trapped holes is deeper than this one or within 0.2 eV of it, so in this step the defect holds them little better, if at all."]}}, {"transition": "(+1/0)", "from_the_vacuum_eV": {"HSE06": -7.11, "screened hybrid": -7.18, "r²SCAN+rVV10": -6.91, "rev-vdW-DF2": -6.6, "r²SCAN+rVV10 with spin–orbit coupling": -6.9, "r²SCAN+rVV10 in the large cell": -6.92}, "above_the_valence_band_eV": {"HSE06": 0.34, "screened hybrid": 0.84, "r²SCAN+rVV10": 0.2, "rev-vdW-DF2": 0.35, "r²SCAN+rVV10 with spin–orbit coupling": 0.21, "r²SCAN+rVV10 in the large cell": 0.2}, "below_the_conduction_band_eV": {"HSE06": 2.19, "screened hybrid": 2.74, "r²SCAN+rVV10": 1.75, "rev-vdW-DF2": 1.13, "r²SCAN+rVV10 with spin–orbit coupling": 1.75, "r²SCAN+rVV10 in the large cell": 1.75}}, {"transition": "(0/-1)", "from_the_vacuum_eV": {"HSE06": -5.4, "screened hybrid": -5.41, "r²SCAN+rVV10": -5.46, "rev-vdW-DF2": -5.76, "r²SCAN+rVV10 with spin–orbit coupling": -5.47, "r²SCAN+rVV10 in the large cell": -5.43}, "above_the_valence_band_eV": {"HSE06": 2.05, "screened hybrid": 2.61, "r²SCAN+rVV10": 1.66, "rev-vdW-DF2": 1.19, "r²SCAN+rVV10 with spin–orbit coupling": 1.64, "r²SCAN+rVV10 in the large cell": 1.68}, "below_the_conduction_band_eV": {"HSE06": 0.48, "screened hybrid": 0.97, "r²SCAN+rVV10": 0.3, "rev-vdW-DF2": 0.29, "r²SCAN+rVV10 with spin–orbit coupling": 0.32, "r²SCAN+rVV10 in the large cell": 0.27}}, {"transition": "(-1/-2)", "from_the_vacuum_eV": {"HSE06": -4.53, "screened hybrid": -4.54, "r²SCAN+rVV10": -4.67, "rev-vdW-DF2": -5.02, "r²SCAN+rVV10 with spin–orbit coupling": -4.65, "r²SCAN+rVV10 in the large cell": -4.64}, "above_the_valence_band_eV": {"HSE06": 2.91, "screened hybrid": 3.49, "r²SCAN+rVV10": 2.45, "rev-vdW-DF2": 1.92, "r²SCAN+rVV10 with spin–orbit coupling": 2.46, "r²SCAN+rVV10 in the large cell": 2.47}, "below_the_conduction_band_eV": {"HSE06": -0.39, "screened hybrid": 0.09, "r²SCAN+rVV10": -0.49, "rev-vdW-DF2": -0.44, "r²SCAN+rVV10 with spin–orbit coupling": -0.5, "r²SCAN+rVV10 in the large cell": -0.52}}], "agreement_of_the_methods": "HSE06, r²SCAN+rVV10 and rev-vdW-DF2 agree on the sign of the formation energy from the elements, and span 0.42 eV, or 56% of the largest. HSE06, screened hybrid, r²SCAN+rVV10 and rev-vdW-DF2 agree on its charge at mid-gap. From the vacuum, the 4 functionals' (+2/+1) levels span 0.34 eV, or 13% of HSE06's gap. From the vacuum, the 4 functionals' (+1/0) levels span 0.58 eV, or 23% of HSE06's gap. From the vacuum, the 4 functionals' (0/-1) levels span 0.36 eV, or 14% of HSE06's gap. From the vacuum, the 4 functionals' (-1/-2) levels span 0.49 eV, or 19% of HSE06's gap.", "states": [{"charge": 2, "method": "HSE06", "net_spin_μB": 1, "structure": "One Re lies 0.55 Å along the normal and 0.12 Å sideways from a site of Sn, with 6 S at 2.11, 2.28 (×2), 2.48 (×2) and 2.71 Å. Around a taken site of Sn, S–S has closed from 3.66 to 3.13 Å, S–S has closed from 3.66 to 3.20 Å and S–S has closed from 3.66 to 3.21 Å. Of the host's atoms, these have drawn apart: S–Sn from 2.56 to 3.16 Å (×2).", "largest_moments_μB": ["Re 0.62", "S 0.06", "S 0.06"], "Bader_charges_e": ["Re +1.51"], "one_electron_levels_in_the_gap_eV": {"HSE06": ["0.16: up, filled, 72% on S, 19% on Re, 9% on Sn", "1.55: up, empty, 59% on S, 30% on Re, 11% on Sn", "1.59: up, empty, 56% on S, 36% on Re, 8% on Sn", "1.36: down, empty, 49% on S, 35% on Re, 16% on Sn", "1.71: down, empty, 56% on S, 30% on Re, 14% on Sn", "1.83: down, empty, 54% on S, 38% on Re, 8% on Sn"], "r²SCAN+rVV10 with spin–orbit coupling": ["0.23: filled", "0.79: empty", "0.83: empty", "0.91: empty", "1.14: empty", "1.22: empty"]}, "charge_correction_eV": 2.39, "nearest_atoms": ["Re 0.00 0.00 -0.66", "S 0.00 -1.74 -1.86", "S 1.57 -0.81 1.08", "S -1.56 -0.81 1.08", "S 0.00 1.99 1.18", "S 1.75 1.17 -1.55", "S -1.75 1.17 -1.55", "Sn -1.80 3.35 0.04", "Sn 1.80 3.35 0.04", "Sn 3.70 0.11 -0.08", "Sn -3.70 0.11 -0.08", "Sn 2.00 -3.13 0.16", "Sn -2.00 -3.13 0.16"]}, {"charge": 1, "method": "HSE06", "net_spin_μB": 2, "structure": "One Re lies 0.37 Å along the normal from a site of Sn, with 6 S at 2.28 (×3) and 2.51 (×3) Å.", "largest_moments_μB": ["Re 1.31", "S 0.06", "S 0.06", "S 0.06", "S 0.06", "S 0.05"], "Bader_charges_e": ["Re +1.50"], "one_electron_levels_in_the_gap_eV": {"HSE06": ["0.25 (×2): up, filled, 70% on S, 21% on Re, 9% on Sn", "1.34: up, empty, 55% on S, 38% on Re, 7% on Sn", "1.68 (×2): down, empty, 48% on S, 33% on Re, 19% on Sn", "1.91: down, empty, 47% on S, 44% on Re, 9% on Sn"], "r²SCAN+rVV10 with spin–orbit coupling": ["0.26: filled", "0.32: filled", "0.83: empty", "1.04: empty", "1.21: empty", "1.30: empty"]}, "charge_correction_eV": 0.6, "nearest_atoms": ["Re 0.00 0.00 -0.43", "S -0.01 1.89 1.23", "S -1.64 -0.94 1.22", "S 1.64 -0.94 1.22", "S -0.01 -2.02 -1.48", "S 1.75 1.02 -1.49", "S -1.76 1.02 -1.49", "Sn -1.82 3.21 0.00", "Sn -3.69 -0.03 -0.01", "Sn 3.69 -0.03 -0.01", "Sn 1.81 3.22 0.01", "Sn 1.88 -3.18 0.00", "Sn -1.89 -3.17 0.02"], "next_states_found": [{"higher_by_eV": {"HSE06": 0.11}, "net_spin_μB": 0, "structure": "One Re lies 0.45 Å along the normal and 0.21 Å sideways from a site of Sn, with 6 S at 2.10, 2.36 (×2), 2.42 (×2) and 2.75 Å. Around a taken site of Sn, S–S has closed from 3.66 to 3.19 Å. Of the host's atoms, these have drawn apart: S–Sn from 2.56 to 3.23 Å (×2)."}]}, {"charge": 0, "method": "HSE06", "net_spin_μB": 3, "structure": "One Re lies on a site of Sn, with 6 S at 2.43 Å.", "largest_moments_μB": ["Re 2.18", "S 0.06", "S 0.06", "S 0.06", "S 0.06", "S 0.06", "S 0.06"], "Bader_charges_e": ["Re +1.49"], "one_electron_levels_in_the_gap_eV": {"HSE06": ["0.12 (×2): up, filled, 73% on S, 18% on Re, 9% on Sn", "0.20: up, filled, 62% on S, 32% on Re, 6% on Sn", "2.01 (×2): down, empty, 46% on S, 31% on Re, 23% on Sn"], "r²SCAN+rVV10 with spin–orbit coupling": ["0.16: filled", "0.25: filled", "0.37: filled", "1.33: empty", "1.49: empty", "1.93: empty"]}, "nearest_atoms": ["Re 0.00 0.00 0.01", "S 1.73 1.00 -1.38", "S 0.00 -2.00 -1.37", "S -1.73 1.00 -1.37", "S 1.73 -1.00 1.39", "S -1.73 -1.00 1.40", "S 0.00 2.00 1.39", "Sn -1.82 3.16 0.01", "Sn 3.65 0.00 0.00", "Sn 1.82 -3.16 0.01", "Sn 1.82 3.16 0.00", "Sn -1.83 -3.16 0.01", "Sn -3.65 0.00 0.01"]}, {"charge": -1, "method": "HSE06", "net_spin_μB": 2, "structure": "One Re lies on a site of Sn, with 6 S at 2.40 (×2) and 2.43 (×4) Å.", "largest_moments_μB": ["Re 1.55"], "Bader_charges_e": ["Re +1.34"], "one_electron_levels_in_the_gap_eV": {"HSE06": ["0.00: up, filled, 94% on S", "0.50: up, filled, 56% on S, 34% on Re, 11% on Sn", "0.68: up, filled, 51% on S, 42% on Re, 7% on Sn", "0.79: up, filled, 46% on S, 41% on Re, 13% on Sn", "0.02: down, filled, 94% on S", "0.08: down, filled, 93% on S, 7% on Sn", "0.11: down, filled, 92% on S, 7% on Sn", "1.41: down, filled, 42% on S, 41% on Re, 17% on Sn", "2.23: down, empty, 52% on S, 26% on Sn, 22% on Re"], "r²SCAN+rVV10 with spin–orbit coupling": ["0.01 (×2): filled", "0.11 (×2): filled", "0.53: filled", "0.76: filled", "0.80: filled", "1.27: filled", "1.60: empty"]}, "charge_correction_eV": 0.6, "nearest_atoms": ["Re 0.00 0.00 0.00", "S 1.73 1.00 -1.32", "S -1.73 -1.00 1.32", "S -0.01 1.99 1.39", "S 0.00 -1.99 -1.39", "S 1.72 -1.00 1.39", "S -1.72 1.00 -1.39", "Sn -1.81 3.14 0.00", "Sn 1.81 -3.13 0.00", "Sn 3.64 0.01 0.04", "Sn 1.83 3.15 0.04", "Sn -1.83 -3.15 -0.04", "Sn -3.64 -0.01 -0.04"]}, {"charge": -2, "method": "HSE06", "net_spin_μB": 1, "structure": "One Re lies on a site of Sn, with 6 S at 2.39 Å.", "largest_moments_μB": ["Re 0.94"], "Bader_charges_e": ["Re +1.25"], "one_electron_levels_in_the_gap_eV": {"HSE06": ["0.15 (×3): up, filled, 92% on S, 7% on Sn", "0.18 (×2): up, filled, 93% on S, 5% on Sn", "1.10: up, filled, 47% on Re, 46% on S, 8% on Sn", "1.19 (×2): up, filled, 43% on S, 42% on Re, 15% on Sn", "0.15 (×3): down, filled, 92% on S, 7% on Sn", "0.19 (×3): down, filled, 93% on S, 6% on Sn", "1.62 (×2): down, filled, 44% on S, 37% on Re, 20% on Sn"], "r²SCAN+rVV10 with spin–orbit coupling": ["0.13 (×10): filled", "0.18 (×2): filled", "0.21 (×2): filled", "1.01: filled", "1.07: filled", "1.15: filled", "1.32: filled", "1.48: filled"]}, "charge_correction_eV": 2.39, "nearest_atoms": ["Re 0.00 0.00 -0.01", "S 1.71 -0.99 1.34", "S -1.71 -0.99 1.34", "S 0.00 1.98 1.34", "S 0.00 -1.98 -1.35", "S 1.71 0.99 -1.35", "S -1.71 0.99 -1.35", "Sn -1.81 3.14 0.00", "Sn 3.62 0.00 -0.01", "Sn 1.81 3.14 0.00", "Sn -3.62 0.00 0.00", "Sn 1.81 -3.14 0.00", "Sn -1.81 -3.14 0.00"]}], "run_times": ["r²SCAN+rVV10 single point in our DFT code (36 atoms): 12 s on 4 vCPUs (AMD EPYC).", "r²SCAN+rVV10 rough relaxations of the search, up to eight in turn, in our DFT code, 17 runs (36 atoms): 28 to 772 s each on 4 vCPUs (AMD EPYC 9755).", "relaxations with a learned potential, and not DFT (36 atoms): 6 s on one shared H100.", "relaxations with the learned potential PET-MAD, and not DFT (36 atoms): 109 s on 16 vCPUs (AMD EPYC).", "r²SCAN+rVV10 single point in our DFT code, 7 runs (108 atoms): 27 to 137 s each on 16 vCPUs (AMD EPYC, AMD EPYC 9755).", "r²SCAN+rVV10 relaxation in our DFT code, 11 runs (108 atoms): 104 to 353 s each on 16 vCPUs (AMD EPYC 9755, Intel Xeon 6975P-C, Intel Xeon Platinum 8375C).", "HSE06 single point in our DFT code (108 atoms): 14 s on one H100.", "HSE06 relaxation in our DFT code, 9 runs (108 atoms): 14 to 21 s each on one H100.", "HSE06 search for a lower electronic state in our DFT code, 6 runs (108 atoms): 25 to 50 s each on one H100.", "r²SCAN+rVV10 search for a lower electronic state in our DFT code, 7 runs (108 atoms): 232 to 1,229 s each on 16 vCPUs (AMD EPYC 9755, Intel Xeon 6975P-C).", "screened hybrid single point in our DFT code (108 atoms): 26 s on one H200.", "screened hybrid single point with a search for a lower electronic state in our DFT code, 5 runs (108 atoms): 74 to 140 s each on one H100.", "rev-vdW-DF2 single point in our DFT code (108 atoms): 23 s on 16 vCPUs (AMD EPYC).", "rev-vdW-DF2 relaxation with a search for a lower electronic state in our DFT code, 5 runs (108 atoms): 248 to 302 s each on 16 vCPUs (AMD EPYC 9755).", "r²SCAN+rVV10 spin–orbit single point in our DFT code (108 atoms): 13 s on one H200.", "r²SCAN+rVV10 spin–orbit single point with a search for a lower electronic state in our DFT code, 5 runs (108 atoms): 24 to 41 s each on one H100.", "r²SCAN+rVV10 single point in our DFT code (192 atoms): 11 s on one H200.", "r²SCAN+rVV10 relaxation in our DFT code, 5 runs (192 atoms): 22 to 35 s each on one H100."]}